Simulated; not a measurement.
{"material": "amorphous W₇₆Al₂₄", "nominal_atomic_percent": {"Al": 24.0, "W": 76.0}, "how_its_cells_were_made": "The learned potential PET-MAD-S 1.6 cooled 6 melts of about 100 atoms (starting temperature 3200 to 3600 K) at 35 to 340 K/ps, with its pressure corrected to DFT's, to 45% of their starting temperature, and then to 300 K in a few ps. VASP, in r²SCAN at one k-point, without spin, then relaxed each glass's atoms and volume at 0 K. So fast a quench leaves more disorder than a real glass has, and the composition may really crystallise or unmix.", "cell": "Number 1 of 6. One cell's values scatter about the glass's.", "atoms_in_the_cell": {"Al": 24, "W": 76}, "structure": {"method": "A learned potential's quench, relaxed in r²SCAN by VASP.", "cubic_cell_side_angstrom": 11.72, "positions_angstrom": {"Al": [[2.66, 9.44, 4.98], [11.67, 7.32, 7.84], [8.72, 1.58, 4.98], [4.12, 6.85, 8.79], [9.58, 10.51, 9.16], [8.0, 8.8, 10.47], [7.8, 2.08, 0.2], [6.6, 3.27, 2.48], [5.9, 0.47, 1.85], [3.54, 7.79, 11.52], [1.91, 2.23, 7.52], [2.69, 9.1, 2.21], [8.4, 6.23, 9.94], [2.43, 2.6, 10.12], [4.45, 3.33, 5.55], [9.02, 4.35, 2.1], [4.49, 11.22, 5.35], [4.64, 4.98, 1.5], [1.09, 11.36, 4.34], [10.25, 1.8, 1.89], [10.82, 10.65, 11.41], [3.03, 1.11, 0.56], [1.1, 1.89, 2.85], [11.54, 0.29, 8.21]], "W": [[7.01, 9.37, 5.94], [4.03, 10.5, 0.44], [2.07, 6.32, 1.43], [0.73, 4.7, 10.95], [8.52, 3.49, 9.29], [0.11, 9.85, 6.24], [5.01, 7.65, 1.94], [9.69, 8.8, 4.82], [4.13, 2.47, 2.69], [7.45, 8.34, 3.27], [6.96, 5.95, 2.44], [9.91, 3.98, 11.37], [2.3, 8.25, 7.38], [10.24, 6.07, 5.9], [9.67, 6.6, 3.37], [0.29, 8.82, 3.31], [5.14, 9.75, 3.31], [5.12, 5.41, 4.12], [9.34, 10.86, 6.4], [4.62, 9.88, 7.64], [7.95, 4.24, 4.72], [8.16, 5.45, 7.45], [4.44, 1.24, 7.22], [0.86, 7.38, 5.47], [9.86, 1.26, 10.52], [0.41, 1.95, 0.02], [3.3, 11.71, 2.98], [10.54, 7.82, 10.41], [6.65, 11.59, 11.05], [1.83, 4.91, 8.48], [7.07, 10.57, 8.6], [6.88, 2.93, 6.89], [0.52, 4.26, 6.26], [2.65, 1.6, 5.08], [0.36, 9.6, 9.05], [0.93, 11.22, 1.57], [5.99, 1.5, 4.42], [6.62, 7.67, 8.2], [2.21, 11.19, 7.26], [4.17, 0.34, 9.75], [6.91, 9.66, 1.1], [6.81, 0.22, 6.5], [7.51, 6.85, 5.37], [7.13, 4.55, 0.03], [8.64, 7.01, 0.73], [2.46, 3.59, 0.95], [4.18, 3.62, 8.36], [10.31, 11.43, 3.74], [6.17, 4.89, 9.31], [7.73, 11.01, 3.73], [2.5, 4.19, 3.69], [11.43, 2.84, 8.94], [9.14, 8.16, 7.81], [6.47, 1.81, 9.29], [3.15, 7.07, 3.8], [2.92, 5.49, 6.17], [3.56, 5.08, 10.76], [6.04, 6.88, 11.21], [5.39, 9.24, 10.21], [9.75, 3.44, 6.75], [1.48, 7.07, 10.06], [4.74, 7.77, 5.9], [9.87, 9.21, 1.79], [2.85, 9.48, 9.66], [10.61, 5.28, 8.86], [9.04, 1.21, 7.93], [1.07, 9.01, 0.16], [11.29, 6.77, 1.05], [11.67, 4.1, 1.79], [10.64, 3.44, 4.2], [8.74, 11.51, 1.23], [1.52, 11.65, 10.45], [0.44, 5.78, 3.65], [5.61, 5.38, 6.72], [5.07, 2.77, 11.48], [11.47, 1.39, 5.82]]}}, "density": {"method": "The volume that VASP's r²SCAN gave after the learned potential's quench.", "known_error": "Against 31 measured amorphous metals it was 3% high on average, and its root-mean-square error in a change was 9%.", "g_per_cm3": 15.1}, "resistivity": {"method": "Calculated by the Kubo–Greenwood formula, in r²SCAN without spin, by our plane-wave PAW DFT code, at 500 eV on a shifted 3×3×3 mesh. The formula's delta function is broadened to a half-width of 0.1 eV at 1/e of its height. The conductivity is averaged over the axes. The structure is VASP's relaxed one, with no thermal motion, so the temperature enters only by the Fermi function. Spin–orbit coupling, localisation beyond the cell, and a real sample's impurities, voids and surfaces are left out.", "known_error": "It narrowly missed our bar on 93 measured amorphous metals with under 40% of Mn, Fe and Co. It was about 10% low on average, and the root-mean-square error of the logarithm was 26% (32% among films), against 53% for one constant. By a split made afterwards, the 71 that are based on transition metals give 21% against 28%, with 83% of clearly different pairs in the right order, where our bar is 85%. All ten that measure over 300 µΩ cm came out at 0.4 to 0.7 of that. Only one of the 93 held nitrogen, and none was a boride or phosphide of an early transition metal.", "cautions": ["Some of these results are doubtful; see the notes after them."], "at_300_k_microohm_cm": 179.0, "at_other_broadenings_microohm_cm": {"0.05 eV": 188.0, "0.2 eV": 165.0, "0.4 eV": 154.0}, "notes_on_the_results": {"cautions": ["In this cell, the program found no broadening at which the conductivity is level at 300 K.", "Among the checked alloys that were calculated at 100 to 200 µΩ cm, one constant did as well as this method (22%), so a small difference from another such alloy may not be real."]}}, "density_of_states": {"method": "Our sums over the same levels, in r²SCAN without spin, by our plane-wave PAW DFT code, each broadened by exp(−x²/s²) with s = 0.15 eV, and counting both spins.", "known_error": "It wasn't checked against measurements. A measured Sommerfeld coefficient is larger than the bare one, by the electrons' coupling to vibrations and spins.", "at_the_fermi_level_per_ev_and_atom": 0.57}, "run_times": ["r²SCAN ground state and Kubo–Greenwood sums in our DFT code (100 atoms): 233 s on 16 vCPUs (AMD EPYC)."]}